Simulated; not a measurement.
{"formula": "LaScO3", "space_group": "R-3c", "property": "large polarons", "method": {"name": "r²SCAN, by Fröhlich's model and Feynman's solution of it, from the band masses, the Born charges and the vibrations at Γ", "program": "dft", "known_error": "In our tests on six simple semiconductors and halides, the electrons' coupling lay within 20% of the value that follows from measurements in five (listed by Devreese, arXiv:cond-mat/0004497) and was half of it in CuCl (whose measured phonon we took from memory), and holes, edges of d or f bands and compounds of Pb, Bi or Po weren't tested."}, "notes": ["The remaining notes are on the crystal's structure and ground state.", "The gap in r²SCAN is typically 20 to 30% too narrow, by our tests."], "caution": "Some of these results are doubtful; see the notes after them.", "structure": {"cell": {"a": 5.765, "c": 13.853}, "sites": [["La", "6a", 0, 0, 0.25], ["Sc", "6b", 0, 0, 0], ["O", "18e", 0.41, 0, 0.25]], "relaxed_in": "r²SCAN", "starting_structure": "a calculated one from the Open Quantum Materials Database"}, "values": {"electron_frohlich_coupling": null, "electron_polaron_binding_meV": null, "electron_polaron_mass_m_e": null, "hole_frohlich_coupling": null, "hole_polaron_binding_meV": null, "hole_polaron_mass_m_e": null, "mean_longitudinal_polar_phonon_meV": null}, "ground_state": {"method": "r²SCAN", "program": "dft", "energy_above_hull_meV_per_atom": 22, "magnetic_order": "none"}, "notes_on_the_results": {"notes": ["A vibration at Γ is imaginary, at 42i cm⁻¹, so the crystal would distort. That vibration's kinetic energy is 71% O and 29% La. The model can't be solved with that vibration. ε∞, which doesn't depend on the vibrations, is 4.67.", "The remaining notes are on the crystal's structure and ground state.", "The crystal lies 22 meV per atom above another structure of this formula, a measured one (COD 1532823) in space group Pnma."]}, "run_times": {"this_property": ["r²SCAN DFPT Γ-point phonons, permittivity and Born charges with their ground state (10 atoms, 4×4×4 k-mesh, further k-points of its own for the field's response): 15 s on 16 vCPUs (AMD EPYC).", "r²SCAN single point with band energies, 5 runs (10 atoms, 4×4×4 k-mesh): from 3 s (bands at 6 k-points) to 5 s (bands at 56 k-points) on 4 vCPUs (AMD EPYC), summing to 20 s.", "Together these used 5.3 vCPU-minutes."]}}